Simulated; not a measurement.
{"formula": "UB12", "space_group": "Fm-3m", "property": "optical response and colour of a metal", "method": {"name": "r²SCAN", "program": "dft", "known_error": "In our tests on 21 metals, its reflectance near 633 nm missed the measured one by 4 percentage points in the median, but by 19 to 28 in copper, TiN and AuAl₂, and in an earlier test by 38 in VN."}, "notes": ["The spectrum is that of independent particles, without local fields or spin–orbit coupling. The free electrons' damping isn't calculated, but taken as 0.1 eV. The transitions between bands are smeared by 0.1 eV, and their lifetimes, which would smooth peaks and dips, are left out.", "A reflectance is a flat surface's at normal incidence, and the colour is that of its mirror reflection in daylight. They and ε are means over polarisations. The film is free-standing and has that mean ε, and the sunlight is AM1.5G. The sphere is far smaller than the wavelength, and a value for a range is a mean over photon energy. The dip is the lowest clear local minimum from 390 to 750 nm, and its place is only rough.", "These are the figures of the magnetic order that is given, and can change much with that order. The plasma energy and colour can be far off if the moments are false. Correlation, which makes the electrons of a narrow f band heavier, is left out, so the real plasma energies are probably lower. Its magnetic order, with its orbitals, has less symmetry than the structure, and so adds to any difference between polarisations. Domains, or warmth, would average that part out. r²SCAN misplaces the f levels of uranium, so the transitions from or to them are unreliable.", "The lowest plasmon is taken as the first energy at which ε₁ rises through zero with an ε₂ under 2, or under 5 if that zero is sharp. The strongest peak of energy loss can lie far higher. Over 8 eV ε₁ often grazes zero, so the plasmon can be many eV wide, and another zero could have counted. Its energy hasn't been tested against measurement.", "The remaining notes are on the crystal's structure and ground state.", "A partly filled 5f shell has several states in r²SCAN, and a calculation can end in one that is up to 0.1 eV per atom above the lowest, with another gap and another ranking of the magnetic orders. In our tests, r²SCAN's volumes for metals with moments on uranium ran from 4% too small to 7% too large.", "DFT can miss strong correlation in the 5f bands of uranium, so the real states at the Fermi level may be quite different."], "caution": "The crystal's structure or ground state is in some doubt; see the notes after the results.", "values": {"unscreened_plasma_energy_of_free_electrons_eV": 2.64, "lowest_plasmon_eV": 20.77, "interband_onset_eV": null, "reflectance_percent": {"450 nm": 44, "550 nm": 42, "633 nm": 39, "650 nm": 39}, "permittivity_at_633_nm": {"ε1": 7.6, "ε2": 11}, "dip_in_reflectance": {"wavelength_nm": 630, "reflectance_percent": 39}, "interband_ε2": {"0.5 eV": 33, "0.75 eV": 32, "1 eV": 20, "1.25 eV": 18, "1.5 eV": 18, "2 eV": 12, "3 eV": 16, "5 eV": 5.8}, "colour_CIELAB": {"L*": 70, "a*": -1, "b*": -3, "C*": 3}, "sunlight_absorbed_by_an_opaque_piece_percent": 53, "daylight_through_a_10_nm_film_percent": 32, "width_of_hyperbolic_range_eV": null, "absorption_of_a_small_sphere_in_water_um2_per_um3": {"400 to 700 nm": 11, "700 to 1350 nm": 6.4}, "mean_interband_ε2_from_800_to_2500_nm": 24}, "structure": {"cell": {"a": 7.449}, "sites": [["U", "4a", 0, 0, 0], ["B", "48i", 0.5, 0.1696, 0.1696]], "relaxed_in": "r²SCAN", "starting_structure": "a measured one from the Crystallography Open Database"}, "ground_state": {"method": "r²SCAN", "program": "dft", "energy_above_hull_meV_per_atom": 0, "magnetic_order": "antiferromagnetic"}, "notes_on_the_results": {"notes": ["The DFT code found the electrons' ground state again for the spectrum, with its own PAW datasets, at the structure that an earlier build had relaxed. The spectrum's ε₁ includes, at each photon energy, the part from the empty bands above those that are summed, and from the atoms' cores where their datasets allow that.", "The mean ε₁ first rises through zero at 0.51 eV, but with an ε₂ of 39 that is too damped to count as a plasmon. The lowest zero that is sharp, or has little loss, is the plasmon at 20.77 eV.", "Up to 8 eV, the mean ε₂ of the transitions between bands has local peaks of 19 at 3.2 eV and 11 at 6.6 eV. It is already over 1 at 0.3 eV, the lowest energy that is looked at, so no onset is given. A clear window, in which it stays under 1 just above the plasmon, is looked for only where the plasmon lies under 5 eV.", "Between 0.5 and 5 eV, a small sphere of it in water absorbs with its most prominent peak at 4.84 eV, where its cross-section for each volume is 45 μm² per μm³ and ε is 2.1 + 6.5i. The sphere's plasmon needs ε₁ near −3.5 and a small ε₂.", "From 0.50 eV to 1.00 eV, ε₁ is negative for one polarisation and positive for another, and that is the widest of several such stretches. But to count as hyperbolic it has to be larger in size than ε₂ in both, and no such range is 0.05 eV wide. Within that stretch it comes nearest at 0.96 eV, where ε is −2.6 + 16i at 55° from c and 4.2 + 25i at 45° from a.", "The order of its spins splits polarisations that the structure makes alike, so its contrast between polarisations and any hyperbolic range may owe something to that order, and aren't given as values.", "The remaining notes are on the crystal's structure and ground state.", "The ground state's moments on uranium are the spins alone, without the orbital moments that spin–orbit coupling brings. The real moments on uranium, and their order, may be quite different, and in many such metals they vanish.", "Only some starts reach its moments, and DFT often gives such a metal moments that the real one lacks, so this one's may not be real.", "Spin–orbit coupling takes the ground state's density of states at the Fermi level from 0.24 to 0.30 per eV per atom. The coupling's change in the states at the Fermi level is only rough, above all near a band's edge, since its tetrahedra aren't corrected for the bands' curvature.", "Spin–orbit coupling takes the ground state's largest spin moment from 0.92 to 0.44 μB."]}, "run_times": {"this_property": ["r²SCAN single point with independent-particle optics (26 atoms, 512 k-points, 101 empty bands, k·p interpolation between the k-points, spin-polarised): 2.4 min on 16 vCPUs (Intel Xeon)."]}}